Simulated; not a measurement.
{"film": "amorphous In–Zn oxide (In:Zn = 1:2)", "defect": "two H in an oxygen vacancy", "method": "Plane-wave PAW DFT in VASP 6.6.1, with the potentials In_d, Ga_d_GW, Zn, O and H, at 450 eV, in a periodic amorphous cell of about 72 metal atoms, made self-consistent at the one k-point (¼, ¼, ¼). Each run begins with a rough one in PBEsol, which in a charged cell gives a BRMIX warning, as it starts from neutral atoms. Every run is a single point at a structure that r²SCAN relaxed in our DFT code, in a cell that a learned potential had quenched. A defect's structure is a minimum from a search about one site. It needn't be the lowest there, nor its charge the stable one. The cell has one defect for about 100 O, and a uniform background cancels any charge. Its O are matched to the perfect film's by the least movement, which also names any vacant site, and a distance from the defect is from the nearest of that site and its H. r²SCAN and LAK are meta-GGAs, and HSE06 is a screened hybrid. A quadrupole coupling, as NMR sees it, is C_Q = eQV_zz/h, where V_zz is the largest principal value in size of the electric field gradient at the nucleus, with the atoms at rest and no spin. η is that tensor's asymmetry, from 0 to 1, and near 1 the sign of C_Q means little. Q is 2.85783 for ²H, −25.58 for ¹⁷O, 772 for ¹¹⁵In, 107 for ⁷¹Ga and 122 for ⁶⁷Zn, in mb (Pyykkö, Mol. Phys. 116, 1328, 2018), the last good to 8%. The cores are frozen, so their polarisation is left out. The atoms described are any H, any hydroxyl's O, the nearest metal to any H on metal and, where electrons are trapped, the nearby metal or pair of metals whose spheres gain most s electrons in r²SCAN. Beside an H, those must also match the metals that hold the electrons in our DFT code. If that leaves no O or no metal, the most changed one is added, which is that within 4 Å whose 1s level the defect moves most, up or down. In, Ga and Zn count as bonded to O within 2.65, 2.35 and 2.5 Å, and to H within 2.45, 2.2 and 2.25, and H to O within 1.3.", "film's_making": "The film is modelled by 7 cubic, periodic and stoichiometric cells of 156 atoms, with no surface and no hydrogen of their own. A learned potential cooled each from a melt, at 10 K/ps from 1,900 to 700 K, at no pressure. 1 more of this film's cells was dropped for beginning to crystallise. r²SCAN relaxed the cells to zero pressure, though a cube keeps a shear stress of about 1 GPa, and aged them: it put a vacancy (neutral, and +2) or a proton at each O, or a hydride beside each metal atom, relaxed, undid that and relaxed again, and kept any form that was over 0.04 eV lower with no O–O or metal–metal bond. A wider search can still find lower ones. A sputtered or ALD film isn't made so, and its structure may differ.", "known_errors": "Against PySCF's r²SCAN with all electrons in 11 small molecules, the gradients at In, Ga and Zn were on average 10 to 12% too small with the usual potentials, and 2 to 4% with semicore ones, which free the next s and p shells. With either they were about 4% too small at O, and 3% too large at H. In four cells of amorphous InGaZnO₄, semicore potentials raised In's by 10%, Ga's by 9% and Zn's by 4%. No value here is corrected for that. In five defects' cells with the usual potentials, a cutoff of 600 eV or four k-points moved an element's in r²SCAN by under 1% on average. No larger cell was tried, and no second code has repeated a film.", "lab_check": "Against seven measured couplings of Zn, Ga and O in crystalline oxides and hydroxides, r²SCAN's median miss was 20%, which misses our bar of 15%, LAK's 20% and HSE06's 18%. r²SCAN's were 20 to 26% too small at three Ga, 43% at the one Zn, and up to 17% too large at three O. With semicore potentials, which we tried afterwards, its median miss was 18%. We found none at In or H, or in a film.", "series": "Quadrupole couplings: pairs of H in oxygen vacancies in amorphous In–Zn oxide (In:Zn = 1:2)", "cell": {"name": "cell 7, site 140", "atoms_with_no_defect": "In24 Zn48 O84", "side_Å": 12.44, "film's_density_g/cm³": 6.17}, "charge": "+2", "hydrogen_is": "one H on metal and a hydroxyl", "metals_about_the_vacant_site_in_the_perfect_film": "InZn3", "atoms_within_4_Å_of_the_defect_or_described_below,_by_their_numbers_in_this_cell,_xyz_in_Å": "the vacant site: 0.07 -0.12 0.38; H 155: 0.00 0.00 0.00; H 156: 2.74 2.32 -1.17; O 77: 2.50 1.71 -0.42; O 143: 3.18 3.60 -2.17; Zn 58: 1.25 0.34 -1.19; Zn 44: -0.79 1.52 0.92; In 21: -1.64 -1.30 -0.19; Zn 66: 1.73 -0.11 1.84; Zn 54: 4.35 3.83 -0.36; O 132: 0.68 1.42 2.18; In 2: 1.76 3.03 1.06; O 134: 0.54 1.71 -2.42; Zn 50: 1.67 3.00 -3.47; O 120: -0.17 -2.78 0.42; O 112: -2.49 0.79 0.61; O 99: 2.77 -0.75 0.47; O 97: -1.91 -0.22 -2.04; Zn 28: 1.73 -2.38 -0.03; Zn 65: 4.38 1.61 -3.42; O 151: 2.75 4.75 0.42; O 102: 5.01 2.39 0.64; O 96: 1.69 -1.50 -1.82; O 150: 4.96 0.42 -1.85; Zn 52: 2.25 5.29 -1.49; In 16: 4.59 0.29 0.26; O 104: -0.19 3.27 0.30; Zn 39: -0.38 3.26 -1.70; O 136: 2.85 2.12 -4.66; O 124: 1.65 -1.26 3.38; Zn 43: -3.10 1.34 -1.27; Zn 71: -0.76 0.69 -3.47; Zn 64: 3.63 -1.11 -2.18; O 119: 0.31 5.14 -1.64; In 11: 4.59 4.89 -3.20; O 121: 3.66 -0.27 -3.96; O 98: 5.63 4.99 -1.16; O 94: 5.75 3.12 -3.57; O 125: -2.11 -3.07 -1.44", "about_this_form": ["The perfect film here is a lower form of the cell, to which the search for this defect led."], "nuclei": [{"nucleus": "²H of atom 155", "is": "an H on metal", "neighbours_(and_how_many_O_each_metal_has)": "Zn at 1.76 Å (3 O), Zn at 1.94 Å (3 O), In at 2.10 Å (5 O); nearest O at 2.68 and 2.69 Å", "C_Q_MHz": {"r²SCAN": 0.031, "LAK": 0.032, "HSE06": 0.033}, "η": {"r²SCAN": 0.83, "LAK": 0.86, "HSE06": 0.83}}, {"nucleus": "²H of atom 156", "is": "a hydroxyl's H", "neighbours_(and_how_many_O_each_metal_has)": "nearest O at 0.993 and 1.69 Å; its O has Zn at 2.01 Å (3 O), In at 2.12 Å (5 O), In at 2.62 Å (7 O)", "C_Q_MHz": {"r²SCAN": 0.208, "LAK": 0.205, "HSE06": 0.208}, "η": {"r²SCAN": 0.08, "LAK": 0.08, "HSE06": 0.08}}, {"nucleus": "¹⁷O of atom 77", "is": "a hydroxyl's O", "neighbours_(and_how_many_O_each_metal_has)": "Zn at 2.01 Å (3 O), In at 2.12 Å (5 O), In at 2.62 Å (7 O); H at 0.993 Å", "from_the_defect_Å": 0.99, "in_the_perfect_film": "Zn at 2.00 Å (4 O), Zn at 2.06 Å (4 O), In at 2.08 Å (5 O), In at 2.24 Å (6 O)", "moved_from_there_Å": 0.82, "in_the_perfect_film_in_r²SCAN": {"C_Q_MHz": -2.06, "η": 0.37}, "C_Q_MHz": {"r²SCAN": 4.69, "LAK": -4.82, "HSE06": 4.81}, "η": {"r²SCAN": 0.92, "LAK": 0.96, "HSE06": 0.89}}, {"nucleus": "⁶⁷Zn of atom 58", "is": "the nearest metal to an H on metal", "neighbours": "O at 1.98, 1.99 and 2.01 Å; H at 1.76 Å; nearest metal Zn at 2.96 Å", "from_the_defect_Å": 1.76, "in_the_perfect_film": "O at 1.92, 2.00, 2.02 and 2.03 Å; nearest metal Zn at 2.80 Å", "moved_from_there_Å": 0.1, "in_the_perfect_film_in_r²SCAN": {"C_Q_MHz": 17.1, "η": 0.85}, "C_Q_MHz": {"r²SCAN": -17.0, "LAK": -17.2, "HSE06": -17.4}, "η": {"r²SCAN": 0.72, "LAK": 0.69, "HSE06": 0.67}}], "other_atoms_within_4_Å": {"columns": "the atom (and its neighbours), its distance from the defect in Å, C_Q in MHz in the perfect film in r²SCAN, the same here in r²SCAN, LAK and HSE06, and η here in r²SCAN", "rows": ["O 143 (InZn3) 1.68 -1.92 -1.80 -1.72 -1.86 0.59", "Zn 44 (3 O and 1 H, was 4 O) 1.94 22.7 36.6 37.0 37.2 0.83", "In 21 (5 O and 1 H, was 6 O) 2.10 -209 130 128 140 0.65", "Zn 66 (3 O, was 4 O) 2.21 28.4 56.1 56.9 56.7 0.34", "Zn 54 (4 O) 2.35 22.2 30.9 31.4 31.3 0.52", "O 132 (InZn3, was In2Zn2) 2.45 1.87 -2.32 -2.19 -2.35 0.53", "In 2 (5 O) 2.54 133 207 207 221 0.57", "O 134 (Zn4) 2.61 -2.72 -2.54 -2.43 -2.62 0.35", "Zn 50 (4 O) 2.63 -14.2 -15.7 -15.9 -16.2 0.92", "O 120 (InZn3) 2.67 1.75 2.29 2.18 2.40 0.48", "O 112 (InZn3) 2.68 -3.36 -2.43 -2.30 -2.48 0.25", "O 99 (InZn2, was In2Zn2) 2.77 -3.03 4.81 4.60 4.97 0.75", "O 97 (In2Zn2) 2.80 2.43 2.73 2.59 -2.84 0.98", "Zn 28 (4 O) 2.83 38.7 30.8 31.4 31.0 0.33", "Zn 65 (4 O) 2.88 35.0 35.4 36.4 35.7 0.05", "O 151 (In2Zn2) 2.90 -3.04 -2.51 -2.29 -2.76 0.91", "O 102 (InZn3) 2.90 -1.30 -1.30 -1.21 -1.37 0.18", "O 96 (InZn3) 2.90 -1.58 -1.50 1.45 -1.61 0.90", "O 150 (InZn3) 3.00 -3.77 -3.79 -3.61 -4.00 0.40", "Zn 52 (5 O) 3.03 -11.7 -9.6 -9.8 -10.0 0.33", "In 16 (7 O, was 6 O) 3.10 -195 -179 -179 -189 0.84", "O 104 (In2Zn2) 3.29 2.95 3.05 2.90 3.19 0.29", "Zn 39 (4 O) 3.30 18.0 20.5 20.9 20.9 0.23", "O 136 (InZn3) 3.50 1.55 1.66 1.59 1.72 0.14", "O 124 (In2Zn2) 3.58 -2.96 -2.97 -2.80 -3.20 0.62", "Zn 43 (4 O) 3.61 38.8 36.1 37.1 36.3 0.28", "Zn 71 (4 O) 3.62 -9.1 -9.6 -9.8 -9.9 0.37", "Zn 64 (4 O) 3.69 10.1 10.2 10.6 10.4 0.81", "O 119 (In2Zn2) 3.74 -1.90 -2.01 -1.90 -2.16 0.72", "In 11 (6 O) 3.76 -169 -149 -147 -157 0.97", "O 121 (In2Zn2) 3.92 1.22 1.08 0.89 1.25 0.55", "O 98 (InZn3) 3.93 2.76 2.34 2.24 2.44 0.89", "O 94 (In3Zn) 3.93 2.69 2.65 2.51 2.76 0.92", "O 125 (In3Zn) 4.00 2.62 2.87 2.75 2.92 0.41"]}, "run_times": ["r²SCAN ground state, with core levels and field gradients, in VASP, 2 runs (156 to 157 atoms): 507 to 635 s each on 16 vCPUs (AMD EPYC).", "LAK ground state, with core levels and field gradients, in VASP (157 atoms): 496 s on 16 vCPUs (Intel Xeon).", "HSE06 ground state, with core levels and field gradients, in VASP (157 atoms): 2,641 s on 16 vCPUs (AMD EPYC)."]}